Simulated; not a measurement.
{"formula": "AgIn5Se8", "space_group": "P-42m", "property": "point defect", "of": {"defect": "Ni on In's site", "site": ["In", "1b", 0.5, 0.5, 0.5]}, "method": {"name": "r²SCAN+rVV10 supercell at one k-point, searched from several starting structures in PBEsol, corrected for its size, and set against HSE06's band edges", "program": "VASP 6.6.1, with our DFT code for the band edges and the permittivity, and pydefect 0.10.1 for the correction", "known_error": "Twenty-nine levels of Ti to Cu, nearly all in tetrahedral semiconductors, were 0.2 eV from measured ones on average, but both in gaps of over 3.5 eV were 0.8 too high; formation energies were 0.5 eV off for Schottky and Frenkel pairs, nearly all in halides, and a like calculation of neutral oxygen vacancies was 0.8 eV off."}, "notes": ["Charges from +1 to −3 were calculated, in a supercell of 56 atoms whose images lie 11.6 Å apart. There, at one mean-value k-point, away from Γ, VASP relaxed 25 defect structures with PBEsol, and then, with r²SCAN+rVV10, the best at each charge that the defect held. A relaxation stops, often at its first step in the second functional, once it is predicted to gain under 4 meV more in the first or 8 meV in the second, and that gain is counted. One that runs out of steps may have up to 50 meV left. The size correction (after Kumagai and Oba) uses a static permittivity of 10.4 to 11.5 by axis. Of two sites it is on the one that is lowest at a charge of −1, by 0.15 eV in PBEsol. Its other charges were started only there, and on another site its levels may differ.", "Only the nearest neighbours are listed, so longer bonds may be left out.", "The remaining notes are on the crystal's structure and ground state.", "A real form can lie above another if it is made at high pressure or temperature. DFT can also misrank two forms, as r²SCAN puts rutile above anatase, and hcp Co above bcc.", "r²SCAN+rVV10 puts Cu's and Ag's filled d levels too high, so such a compound's gap is typically 0.6 to 1.1 eV too narrow, and can close."], "caution": "Some of these results are doubtful; see the notes after them.", "structure": {"cell": {"a": 5.799, "c": 11.761}, "sites": [["Ag", "1a", 0, 0, 0], ["In", "1b", 0.5, 0.5, 0.5], ["In", "4m", 0, 0.5, 0.2453], ["Se", "4n", 0.225, 0.225, 0.3883], ["Se", "4n", 0.2754, 0.2754, 0.8836]], "relaxed_in": "r²SCAN+rVV10", "starting_structure": "a measured one from the Crystallography Open Database"}, "values": {"host_band_gap_eV": 1.18, "stable_charges": [0, -1], "further_charges_may_be_stable": true, "transition_levels": [{"charges": "0/-1", "above_valence_band_eV": null, "below_conduction_band_eV": null}], "formation_energy_with_fermi_level_at_valence_band_top_eV": {"0": null, "-1": 1.45, "-2": 2.95}, "formation_energy_with_fermi_level_in_mid_gap_eV": 0.86, "growth_for_these_energies": {"favours_the_defect": "most", "chemical_potentials_from_elements_at_0_K_eV": {"Ni": -0.57, "In": -1.33}, "in_equilibrium_with": ["solid In₂Se₃ (structure by analogy)", "solid Ni₃Se₄ from the Materials Project", "solid NiSe₂ from the Materials Project"]}, "unpaired_electrons": {"-1": 2}}, "ground_state": {"method": "r²SCAN+rVV10", "program": "our DFT code", "energy_above_hull_meV_per_atom": 6, "magnetic_order": "none"}, "notes_on_the_results": {"notes": ["Aligned by the mean electrostatic potential, HSE06's valence-band top lies 0.36 eV below r²SCAN+rVV10's, and its conduction-band bottom 0.19 eV above r²SCAN+rVV10's, whose gap is 0.63 eV with the supercell's settings. Unless it is said below, a deep level stays put while those edges move, so its depth changes by that edge's shift.", "The level (0/−1) isn't given: a further hole may well be held like the one before it, but this method can't show how deeply. It isn't known whether the defect can turn positive.", "At a charge of −1, with two unpaired electrons and 79% of the atoms' spin on one Ni, it has 4 Se at 2.42 Å, where In had 4 Se at 2.61 Å.", "These energies put the crystal 2 meV per atom above its competing phases of other formulas, which is within the functional's error, so it is taken as level with them, which narrows the chemical potentials' range or fixes them.", "Where Ni has a partly filled d or f shell, its levels are less sure, since r²SCAN misplaces such a shell. At a charge of +1 a state with four unpaired electrons lay lowest in PBEsol, but had some of its charge in a band. So the one that was kept, with no unpaired electrons, may be an excited state, and that charge more stable than it seems.", "These numbers aren't settled, and are only for information. With the Fermi level at the valence-band top, the formation energy came out at 2.31 eV at a charge of +1 and 1.27 eV or less at 0. A bound isn't a run's energy, but that of the next charge with a weakly bound carrier added.", "With the Fermi level at the valence-band top, the formation energy is 5.27 eV at a charge of −3. By these runs that charge is never stable, and in a larger cell the defect may not keep it.", "The remaining notes are on the crystal's structure and ground state.", "The crystal lies 6 meV per atom above another structure of this formula, one built by analogy with a form of AgIn₅S₈, in space group F-43m."]}, "run_times": {"this_property": ["Our DFT code, r²SCAN single point, 2 runs (14 atoms): 17 s (32 k-points) and 29 s (100 k-points) on 4 vCPUs (AMD EPYC).", "Our DFT code, r²SCAN single point with band energies (14 atoms, 64 k-points, bands at 59 k-points): 21 s on 16 vCPUs (AMD EPYC).", "Our DFT code, r²SCAN single point with band energies (14 atoms, 64 k-points, bands at 14 k-points): 31 s on 4 vCPUs (AMD EPYC).", "Our DFT code, HSE06 single point with band energies (14 atoms, 75 k-points, bands at 2 k-points): 4.1 min on 16 vCPUs (AMD EPYC).", "Our DFT code, r²SCAN single point with band energies (14 atoms, 75 k-points, bands at 4 k-points): 15 s on 4 vCPUs (AMD EPYC).", "Our DFT code, r²SCAN DFPT Γ-point phonons, permittivity and Born charges with their ground state (14 atoms, 100 k-points, 405-point k-mesh for the density and further k-points of its own for the field's response): 4.1 min on 16 vCPUs (AMD EPYC).", "pydefect, finite-size charge corrections, 26 runs: 2 to 6 s each on 4 vCPUs (AMD EPYC), summing to 71 s.", "Its runs, timed or not, include those on the perfect crystal, and any on an element, but not those behind its hull of competing phases."]}}